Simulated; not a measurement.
{"formula": "Sr2MgPt2In3", "space_group": "Cm", "property": "Bader charges", "method": {"name": "r²SCAN, with Bader's analysis of the density", "program": "our DFT code", "known_error": "In our tests on over 100 crystals, our DFT code's and VASP's mean charges of an element differed by 0.01 e in the median, and by about 0.3 e at most, in perchlorates, where our DFT code's match a calculation with all the electrons."}, "notes": ["Sites are numbered by element in the order of the structure's list, and are given only where an element's atoms differ by 0.05 e or more.", "A Bader charge is not an oxidation state: in a salt it's usually smaller, and in an alloy it also counts how the atoms share the space.", "Our own script averages the atoms' charges, and gives any maximum of the density on a bond between two like atoms of a non-metal or metalloid to those atoms.", "Electrons between the atoms, as in an electride, count as an atom's unless the density has a maximum there.", "The values leave out spin–orbit coupling."], "values": {"mean_charges_e": {"Sr": 1.35, "Mg": 1.39, "Pt": -1.88, "In": -0.11}, "charges_of_unlike_sites_e": {"Pt1": -1.76, "Pt2": -2.0, "In1": -0.03, "In2": -0.35, "In3": 0.06}, "mean_basin_volumes_Å3": {"Sr": 19.9, "Mg": 9.2, "Pt": 32.1, "In": 27.7}}, "structure": {"cell": {"a": 10.935, "b": 4.453, "c": 8.061, "beta": 90.23}, "sites": [["Sr", "2a", 0, 0, 0], ["Sr", "2a", 0.1156, 0, 0.5006], ["Mg", "2a", 0.3901, 0, 0.3072], ["Pt", "2a", 0.2819, 0, 0.9984], ["Pt", "2a", 0.8356, 0, 0.4982], ["In", "2a", 0.4047, 0, 0.6914], ["In", "2a", 0.7127, 0, 0.1969], ["In", "2a", 0.7143, 0, 0.8056]], "relaxed_in": "r²SCAN", "starting_structure": "a calculated one from the Open Quantum Materials Database"}, "ground_state": {"method": "r²SCAN", "program": "our DFT code", "energy_above_hull_meV_per_atom": 7, "magnetic_order": "none"}, "run_times": {"this_property": ["Our DFT code, r²SCAN single point with Bader charges (8 atoms, 432 k-points): 17 s on 16 vCPUs (AMD EPYC)."]}}